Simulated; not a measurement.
{"formula": "CuBSeS", "space_group": "Cc", "property": "point defect", "of": {"defect": "interstitial H"}, "method": {"name": "r²SCAN supercell at one k-point, searched from several starting structures in PBEsol, corrected for its size, and set against HSE06's band edges", "program": "VASP 6.6.1, with our DFT code for the band edges and the permittivity, and pydefect 0.10.1 for the correction", "known_error": "Hydrogen's levels were 0.07 eV from measured ones on average in eight semiconductors; formation energies were 0.5 eV off for Schottky and Frenkel pairs, nearly all in halides, and a like calculation of neutral oxygen vacancies was 0.8 eV off."}, "notes": ["Charges from +1 to −1 were calculated, in a supercell of 64 atoms whose images lie 10.3 Å apart. There, at one mean-value k-point, away from Γ, VASP relaxed twelve defect structures with PBEsol, and then, with r²SCAN, the best at each charge that the defect held. A relaxation stops, often at its first step in the second functional, once it is predicted to gain under 4 meV more in the first or 8 meV in the second, and that gain is counted. One that runs out of steps may have up to 50 meV left. The size correction (after Kumagai and Oba) uses a static permittivity of 9.3 to 9.8 by axis.", "H₂ is taken as no richer than at 1000 K and 1 bar, and all else is at 0 K. Steam and hydrogen's other gaseous compounds are counted only as solids at 0 K, so in a crystal that hydrogen reduces easily the true formation energy is higher.", "Only its likeliest places were calculated, so a lower one may have been missed. Only the nearest neighbours are listed, so longer bonds may be left out.", "The remaining notes are on the crystal's structure and ground state.", "r²SCAN puts Cu's and Ag's filled d levels too high, so such a compound's gap is typically 0.6 to 1.1 eV too narrow, and can close."], "values": {"host_band_gap_eV": 2.37, "stable_charges": [1, -1], "transition_levels": [{"charges": "+1/-1", "above_valence_band_eV": 0.7, "below_conduction_band_eV": 1.68}], "formation_energy_with_fermi_level_at_valence_band_top_eV": {"+1": 1.44, "-1": 2.83}, "formation_energy_with_fermi_level_in_mid_gap_eV": 1.65, "growth_for_these_energies": {"favours_the_defect": "most", "chemical_potentials_from_elements_at_0_K_eV": {"H": -0.71}, "in_equilibrium_with": ["H₂ gas at 1000 K and 1 bar"]}}, "structure": {"cell": {"a": 7.272, "b": 7.272, "c": 5.846, "beta": 127.08}, "sites": [["Cu", "4a", 0, 0.137, 0], ["B", "4a", 0.0228, 0.385, 0.5011], ["Se", "4a", 0.165, 0.1479, 0.7502], ["S", "4a", 0.1161, 0.4019, 0.2516]], "relaxed_in": "r²SCAN", "starting_structure": "a calculated one from the Open Quantum Materials Database"}, "ground_state": {"method": "r²SCAN", "program": "our DFT code", "energy_above_hull_meV_per_atom": 35, "magnetic_order": "none"}, "notes_on_the_results": {"notes": ["Aligned by the mean electrostatic potential, HSE06's valence-band top lies 0.62 eV below r²SCAN's, and its conduction-band bottom 0.09 eV above r²SCAN's, whose gap is 1.66 eV with the supercell's settings. Unless it is said below, a deep level stays put while those edges move, so its depth changes by that edge's shift.", "The level (+1/−1) takes more than one electron at once (negative U), and there the charge 0 lies 0.63 eV higher by a hydrogen-like estimate.", "At a charge of +1, it has 1 S at 1.40 Å, and one Cu atom has moved 0.7 Å away from it. At a charge of −1, it has 1 B at 1.17 Å, and one B atom has moved 1.0 Å towards it."]}, "run_times": {"this_property": ["Our DFT code, r²SCAN single point (8 atoms, 75 k-points): 12 s on 4 vCPUs (AMD EPYC).", "Our DFT code, HSE06 single point with band energies (8 atoms, 75 k-points, bands at 2 k-points): 49 s on 16 vCPUs (AMD EPYC).", "Our DFT code, r²SCAN single point with band energies (8 atoms, 150 k-points, bands at 4 k-points): 15 s on 4 vCPUs (AMD EPYC).", "Our DFT code, r²SCAN DFPT Γ-point phonons, permittivity and Born charges with their ground state (8 atoms, 120 k-points, further k-points of its own for the field's response): 44 s on 16 vCPUs (AMD EPYC).", "pydefect, finite-size charge corrections, 12 runs: 2 s each on 4 vCPUs, summing to 24 s.", "Its runs, timed or not, include those on the perfect crystal, and any on an element, but not those behind its hull of competing phases."]}}